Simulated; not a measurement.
{"formula": "RbV(HPO3)2", "space_group": "Cmc2_1", "property": "electronic permittivity and Born charges", "method": {"name": "HSE06 perturbation theory, with the ions held, on the structure from r²SCAN+U (U = 1 eV on V), in its magnetic order", "program": "dft", "known_error": "In our tests of HSE06 on 15 magnetic insulators, beside four in which it gave no value or didn't finish, the electronic permittivity was typically 6% from the measured one, and no crystal's mean error was much over 10%, except in two compounds of Eu, whose values were 20 and 51% too high, but no tested crystal was molecular or hydrogen-bonded."}, "notes": ["The indices and the reflectance, at normal incidence, hold well below the gap and above the vibrations, and the polarisability is by Clausius and Mossotti's relation. A single permittivity is a mean over directions, and the single index and the reflectance follow from the mean electronic permittivity. The principal indices are listed lowest first, and the birefringence is their spread.", "Tensors have x along a and y in the plane of a and b, and a Born tensor is that of the atom at its site's listed position, with a row for each direction of the field. An element's sites are numbered in the structure's order.", "The structure's stability wasn't tested in HSE06.", "The remaining notes are on the crystal's structure and ground state.", "In our tests on oxides, the gap in r²SCAN with a U missed measured ones by 0.5 eV on average, and was about as often too wide as too narrow.", "r²SCAN+U can choose the wrong magnetic order, or give one to a crystal that really has none.", "With a U, an order of the d orbitals can distort a crystal far more than it really does."], "caution": "Some of these results are doubtful; see the notes after them.", "values": {"electronic_permittivity": 2.72, "refractive_index": 1.65, "principal_refractive_indices": [1.567, 1.674, 1.703], "birefringence": 0.136, "reflectance_below_the_gap": 0.06, "electronic_polarisability_Å3_per_formula_unit": 13.8, "electronic_permittivity_tensor": [[2.9, 0, 0], [0, 2.8, 0], [0, 0, 2.45]], "born_charges_e": [{"site": "Rb", "mean": 1.28, "tensor": [[1.19, 0, 0], [0, 1.19, -0.01], [0, 0, 1.46]]}, {"site": "V", "mean": 3.73, "tensor": [[4.46, 0, 0], [0, 4.06, -0.21], [0, -0.18, 2.66]]}, {"site": "H1", "mean": -0.26, "tensor": [[-0.27, 0, 0], [0, -0.27, 0], [0, 0, -0.24]]}, {"site": "H2", "mean": -0.19, "tensor": [[-0.21, 0, 0], [0, -0.2, 0.01], [0, 0, -0.16]]}, {"site": "P1", "mean": 3.36, "tensor": [[4.02, 0, 0], [0, 3.93, 0.01], [0, 0.06, 2.12]]}, {"site": "P2", "mean": 3.08, "tensor": [[3.99, 0, 0], [0, 3.82, -0.05], [0, 0.08, 1.44]]}, {"site": "O1", "mean": -1.82, "tensor": [[-1.12, 0, 0], [0, -3.05, 0.84], [0, 0.57, -1.27]]}, {"site": "O2", "mean": -1.73, "tensor": [[-1.21, 0, 0], [0, -2.85, 0.02], [0, -0.02, -1.13]]}, {"site": "O3", "mean": -1.82, "tensor": [[-2.67, 0.8, 0.06], [0.75, -1.66, -0.03], [0.13, -0.1, -1.14]]}, {"site": "O4", "mean": -1.9, "tensor": [[-2.76, -0.89, -0.81], [-0.87, -1.66, -0.46], [-0.58, -0.36, -1.3]]}]}, "structure": {"cell": {"a": 5.333, "b": 9.34, "c": 12.702}, "sites": [["Rb", "4a", 0, 0.1642, 0], ["V", "4a", 0, 0.1682, 0.2944], ["H", "4a", 0, 0.1671, 0.5598], ["H", "4a", 0, 0.498, 0.7391], ["P", "4a", 0, 0.1661, 0.6702], ["P", "4a", 0, 0.4977, 0.8486], ["O", "4a", 0, 0.0095, 0.7011], ["O", "4a", 0, 0.3476, 0.3879], ["O", "8b", 0.2354, 0.4177, 0.8868], ["O", "8b", 0.2377, 0.2461, 0.7015]], "relaxed_in": "r²SCAN+U (U = 1 eV on V)", "starting_structure": "a calculated one from the Materials Cloud three-dimensional crystals database, as copied in the data set Massive Atomic Diversity"}, "ground_state": {"method": "r²SCAN+U", "program": "dft", "energy_above_hull_meV_per_atom": 0, "magnetic_order": "ferromagnetic", "kind_of_order_is_decided_in_this_method": false}, "notes_on_the_results": {"notes": ["Where the gap without exact exchange is narrow or closed, as it is here, HSE06's electronic permittivity can be far off.", "The remaining notes are on the crystal's structure and ground state.", "The crystal's relaxation began in space group P6_3mc with 24 atoms in the primitive cell, and didn't keep that symmetry.", "The magnetic order is undecided, since the lowest states are too close to rank with confidence.", "The gap depends on the order: in r²SCAN+U and on the same k-points, another state, with opposed spins and no net moment, has a gap that is 0.32 eV wider."]}, "run_times": {"this_property": ["HSE06 single point (24 atoms, 32 k-points, spin-polarised): 4.2 min on 16 vCPUs (AMD EPYC).", "HSE06 DFPT permittivity and Born charges with their ground state (24 atoms, 32 k-points, further k-points of its own for the field's response, spin-polarised): 11 min on 32 vCPUs (Intel Xeon).", "Together these used 7.0 vCPU-hours."]}}